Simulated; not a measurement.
{"formula": "Ca6TiO8", "space_group": "Fm-3m", "property": "effective masses", "method": {"name": "r²SCAN without spin–orbit coupling or phonons, as the bare bands' conductivity masses, averaged over each edge's carriers at 300 K", "program": "The DFT code and BoltzTraP2 26.3.1"}, "notes": ["The distance to the next band is the least at one k-point, among the states within 0.1 eV of the edge.", "The remaining notes are on the crystal's structure and ground state.", "In a wide-gap oxide of Ti, V, Nb, Ta, Mo or W, the gap in r²SCAN is typically 0 to 15% below the measured edge of absorption, by our tests."], "caution": "Some of these results are doubtful; see the notes after them.", "structure": {"cell": {"a": 9.416}, "sites": [["Ca", "24d", 0, 0.25, 0.25], ["Ti", "4a", 0, 0, 0], ["O", "8c", 0.25, 0.25, 0.25], ["O", "24e", 0.2131, 0, 0]], "relaxed_in": "r²SCAN", "starting_structure": "a calculated one from the Alexandria database"}, "values": {"electron_mass_mₑ": 2.5, "electron_density_of_states_mass_mₑ": 4.5, "effective_density_of_conduction_states_at_300_K_per_cm3": 2.4e+20, "conduction_bottom_at": "Γ", "distance_to_the_next_conduction_band_eV": 0.0, "hole_mass_mₑ": 3.2, "hole_density_of_states_mass_mₑ": 6.1, "effective_density_of_valence_states_at_300_K_per_cm3": 3.8e+20, "valence_top_at": "Γ", "distance_to_the_next_valence_band_eV": 0.0}, "ground_state": {"method": "r²SCAN", "program": "dft", "energy_above_hull_meV_per_atom": 15, "magnetic_order": "none"}, "notes_on_the_results": {"notes": ["Three bands meet at the conduction bottom.", "Three bands meet at the valence top."], "on_the_method": {"known_error": "We have no test on bands as narrow as its holes', whose masses depend strongly on the functional, and whose real carriers often hop as small polarons, while in our tests the electrons' masses of 12 semiconductors were 8% off HSE06's."}}, "run_times": {"this_property": ["r²SCAN single point with band energies, 2 runs (15 atoms, 4×4×4 k-mesh): 6 s (bands at 20 k-points) and 8 s (bands at 41 k-points) on 4 vCPUs (AMD EPYC).", "r²SCAN single point with band energies, 3 runs (15 atoms, 4×4×4 k-mesh): from 8 s (bands at 108 k-points) to 20 s (bands at 320 k-points) on 16 vCPUs (Intel Xeon), summing to 48 s.", "BoltzTraP2, band interpolation and Boltzmann transport (15 atoms, 9 bands, 145 irreducible k-points): 7 s on 4 vCPUs (AMD EPYC).", "Together these used 14 vCPU-minutes."]}}